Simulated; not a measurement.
{"reaction": "[MoF₂(OH)₂(H₂O)₂] + e⁻ ⇌ [MoF₂(OH)₂(H₂O)₂]⁻", "what": "Reduction of Mo(IV) with 2 × fluoride, at a net charge of 0, to Mo(III), with no proton", "ligand": {"name": "fluoride", "as_a_neutral_molecule": "HF", "SMILES_without_its_movable_protons,_and_with_its_donors_numbered": "[F-:1]"}, "about": "An equilibrium in water at 25 °C and infinite dilution, of the sort that decides what wet etches, cleans and polishes dissolve and keep in solution. A complex here has one central atom, and is given in its lowest form found, with whatever number of bound waters that has. Ions and ligands are crossed to fill series, so many of these species would really precipitate, polymerise or react further, or form too slowly to be seen, and none of that is considered.", "series": ["Reduction of M(IV) with 2 × fluoride, at a net charge of 0, to M(III), with no proton", "Reduction of Mo(IV) with 2 × L, at a net charge of 0, to Mo(III), with no proton", "Reduction of Mo(IV) with n × fluoride, at a net charge of 0, to Mo(III), with no proton", "Reduction of Mo(IV) with 2 × fluoride, at a net charge of q, to Mo(III), with no proton"], "method": {"solvent": "There are two models of the water, both inside a continuum. The fuller one gives each solute 12 explicit outer waters, beyond any that are bound to its centre. The other has no outer waters. The continuum has no hydrogen bonds, and hydrates small or highly charged ions too weakly, so without outer waters a reaction that neutralises charge is often too favourable by many powers of ten.", "structures": "The learned potential OrbMol-v2, with a cheap continuum and corrections from DFT, searched the number of bound waters, the donors, the protons' places, the shape and the conformation. The lowest forms were then relaxed in B3LYP-D4 by PySCF, in C-PCM water with SMD's radii, with def2-SVP on H to F, def2-TZVP on heavier atoms (less the main groups' f functions), and diffuse functions on N, chalcogens and halogens. They were ranked by their free energy in ωB97M-V, the main method, less 8 kJ/mol for each bound water, which is our estimate of its gain from outer waters. The lowest was given outer waters, as were any close second and any likely form with one or two more bound waters, which may last only among outer ones. The lowest of those was then taken, by that method and the potential's vibrations, or by DFT's own where those were in doubt. It's used in every method. The model with no outer waters uses the form from which that cluster was begun, which needn't be its own lowest. Except under its clusters, a species is described below as it is with no outer waters.", "outer_waters": "The learned potential searched about 250 arrangements of the outer waters on that form, and B3LYP-D4 relaxed the whole of the likeliest cluster in which the solute keeps its protons and ligands. Its vibrations are from one-sided differences of DFT's forces, less the potential's estimate of their anharmonic error. A solute X has the chemical potential of X(H₂O)₁₂, less that of (H₂O)₁₂ at a twelfth of the liquid's concentration. One minimum so stands for the liquid's many arrangements. Bound waters may come off as it relaxes, which leaves more than 12 outer ones, and those further ones are subtracted at water's own chemical potential. The solute's conformation isn't searched again among the waters, so it may keep an inner hydrogen bond that they would really open. A free ligand, or an ion with only water's ligands, usually has the mean of two or three independent searches. Any CCSD(T) value with outer waters is ωB97M-V's, plus what CCSD(T) changes in the reaction without them, in which each proton is for this counted as H₃O⁺ less H₂O. There is none if a species has another form among the waters.", "free_energies": "All methods share the terms for nuclear motion: a rigid rotor with B3LYP-D4's unscaled harmonic vibrations, from differences of its forces, with Grimme's free-rotor entropy for modes under about 100 cm⁻¹. Small imaginary wavenumbers, which waters' nearly free turns often give, count as real. The terms include the spin's multiplicity and the symmetry number, which for a complex and its clusters is that of its donors on the nearest ideal polyhedron, halved if it's chiral and its ligand isn't. A linear complex has the whole molecule's, if that is larger. Other forms, conformers and orbital degeneracy aren't counted. Solutes are at 1 mol/L, and water is the pure liquid.", "stand_ins": "So it searched again, with a closed-shell element standing in for the centre, for the outer waters of [MoF₂(OH)₂(H₂O)₂], and for the forms and outer waters of [MoF₂(OH)₂(H₂O)₂]⁻. DFT relaxed both results with the real element, and the second was taken if it was clearly lower or a new form.", "energies": "Final energies are single points by PySCF, in the def2-TZVPD basis with density fitting, in SMD's continuum of water at 25 °C, with SMD18's radii for Br and I and at least 2 Å for each metal. Elements past Kr have def2's scalar-relativistic core potentials, and there is no other relativity, no spin–orbit coupling and no counterpoise correction. The second continuum is C-PCM, with 1.2 times the van der Waals radii (1.32 Å for H, and at least 2.4 Å for metals) and no surface tensions. The values in a vacuum are on the same structures. There most ions with two or more negative charges don't bind their last electrons, which only the basis holds in. Open shells are unrestricted. Several fillings of the centre's open shell were tried where its levels lie close.", "water": "With outer waters, a water molecule's chemical potential is the step from (H₂O)₁₂ to (H₂O)₁₃, by the means of about 16 searches of each. Without them, it's that of one molecule in the continuum, at 55.34 mol/L.", "protons": "With outer waters, the proton's chemical potential is calculated, as the step from (H₂O)₁₂ to H⁺(H₂O)₁₂. Without them it isn't calculated: its hydration free energy is −1112.5 kJ/mol, which Tissandier and colleagues derived from measurements (as given by Kelly, Cramer and Truhlar, J. Phys. Chem. B 111, 408).", "electrons": "The electron is at the standard hydrogen electrode, with H₂ gas at 1 bar calculated in the same method.", "properties": "Charges, spins and Wiberg's bond orders are of ωB97M-V's orbitals in SMD, in intrinsic atomic orbitals that are built on the free atoms' Hartree–Fock orbitals. The frontier levels are that calculation's too, where the lowest empty one is often a diffuse state, and the dipole is about the centre of mass.", "tests": "Of 464 species that were searched again with twice the starts, 13 came out over 14 kJ/mol lower with outer waters, which is 2.5 powers of ten in a constant, and 13 as much higher. The largest fall was 25 kJ/mol. Of 925 searches of outer waters on ions that had several, 1 ended over 25 kJ/mol above their middle one, or the lower of two. Such a stray is left out, but wouldn't be noticed in a complex with a ligand, which nearly always has only one. In 189 reactions with no outer waters, ωB97M-V/def2-QZVPPD was 2.9 kJ/mol from the main method on average (4.2% of their free energies' mean size). In 189 reactions with no outer waters, ωB97M-V by Psi4 was 0.9 kJ/mol from the main method on average (1.3% of their free energies' mean size).", "runs": "The runs below include those on rival forms, whose warnings needn't apply to the forms that are used."}, "results": [{"model": "with 12 outer waters", "equation": "[MoF₂(OH)₂(H₂O)₂] + e⁻ ⇌ [MoF₂(OH)₂(H₂O)₂]⁻", "known_error": "Against 76 potentials that were measured, or follow from measured constants, ωB97M-V's values with 12 outer waters were 0.20 V off on average (34% of their mean size), with a mean error of +0.12. The other methods' average misses were: PBE0-D3(BJ) 0.19, r²SCAN-D4 0.31, CCSD(T) 0.08 (on 12). Between like-charged cases that differ only in the ion or the ligand, the 104 changes were off by 35% of their measured mean size, and 96% of the 83 of 0.2 V or more had the right sign. Within one oxidation state, the 46 changes were off by 14% of their measured mean size, and 100% of the 35 of 0.2 V or more had the right sign. The check of ωB97M-V, whose marks were 0.3 V, 50% and 85%, was passed. For the 5 with this case's charges, the mean error was +0.05, with a standard deviation of 0.33. Too few have this ion or this ligand to give an error for those.", "scatter": "Independent searches of one solute's outer waters scatter by about 6 kJ/mol, which here is a standard deviation of about 0.08 in the value.", "standard potential against the hydrogen electrode, in V": {"ωB97M-V": -0.29, "PBE0-D3(BJ)": -0.28, "r²SCAN-D4": -0.5}, "agreement": "The 3 methods agree in sign, and span 0.22, or 76% of ωB97M-V's value. They share the structures and the model of the water, whose errors aren't in that spread."}, {"model": "with no outer waters", "equation": "[MoF₂(OH)₂(H₂O)₂] + e⁻ ⇌ [MoF₂(OH)₂(H₂O)₂]⁻", "known_error": "Against 76 potentials that were measured, or follow from measured constants, ωB97M-V's values with no outer waters were 0.47 V off on average (83% of their mean size), with a mean error of +0.43. The other methods' average misses were: PBE0-D3(BJ) 0.36, r²SCAN-D4 0.27, LC-ωPBE-D3(BJ) 0.44, CCSD(T) 0.29 (on 12). Between like-charged cases that differ only in the ion or the ligand, the 104 changes were off by 29% of their measured mean size, and 99% of the 83 of 0.2 V or more had the right sign. Within one oxidation state, the 46 changes were off by 18% of their measured mean size, and 100% of the 35 of 0.2 V or more had the right sign. The check of ωB97M-V, whose marks were 0.3 V, 50% and 85%, was missed. For the 5 with this case's charges, the mean error was +0.32, with a standard deviation of 0.23. Too few have this ion or this ligand to give an error for those.", "standard potential against the hydrogen electrode, in V": {"ωB97M-V": -0.68, "PBE0-D3(BJ)": -0.94, "r²SCAN-D4": -1.16, "LC-ωPBE-D3(BJ)": -0.79}, "agreement": "The 4 methods agree in sign, and span 0.48, or 71% of ωB97M-V's value. They share the structures and the model of the water, whose errors aren't in that spread.", "in_another_continuum": {"ωB97M-V in C-PCM": -0.76}}], "free_energy's_parts_kJ_per_mol, with H₂ as the reductant": {"ωB97M-V energy in a vacuum": 1459.4, "ωB97M-V SMD solvation": -248.8, "the protons' cited hydration": -1112.5, "B3LYP-D4 nuclear motion, with spin and symmetry": -32.9, "total with no outer waters": 65.2, "ωB97M-V change to the model with outer waters": -36.9, "total with 12 outer waters": 28.3}, "species": [{"species": "[MoF₂(OH)₂(H₂O)₂]", "spin": "triplet", "spins_tried": ["triplet", "singlet"], "ωB97M-V_⟨S²⟩": 2.008, "coordination_number": 6, "shape": "distorted octahedral", "opposite_each_other": ["F and H₂O", "F and OH", "H₂O and OH"], "bonds_to_the_centre": [{"donor": "F", "B3LYP-D4_lengths_Å": [1.961, 1.978], "ωB97M-V_bond_orders": [0.56, 0.55]}, {"donor": "OH", "B3LYP-D4_lengths_Å": [1.906, 1.927], "ωB97M-V_bond_orders": [0.89, 0.82]}, {"donor": "H₂O", "B3LYP-D4_lengths_Å": [2.194, 2.291], "ωB97M-V_bond_orders": [0.29, 0.23]}], "ωB97M-V_charges_e": {"Mo": 1.77, "F, on average": -0.63, "OH, on average": -0.42, "H₂O, on average": 0.16}, "ωB97M-V_spin_on_the_centre": 1.84, "most_positive_proton": {"on": "O", "ωB97M-V_charge_e": 0.444, "B3LYP-D4_bond_length_Å": 0.973}, "ωB97M-V_levels_eV": {"highest filled": -8.467, "lowest empty": 0.223}, "ωB97M-V_dipole_D": 16.32, "ωB97M-V_SMD_solvation_energy_kJ_per_mol": -198.7, "B3LYP-D4_zero_point_energy_kJ_per_mol": 210.9, "symmetry_number": 0.5, "searched": {"relaxations by the learned potential": 264, "constitutions ranked by DFT": 21, "forms that DFT began to relax": 13}, "other_forms": [{"form": "[MoF₂(OH)₂(H₂O)]", "spin": "triplet", "shape": "trigonal bipyramidal", "donors": {"F": 2, "H₂O": 1, "OH": 2}, "free_energy_above_it_with_no_outer_waters_kJ_per_mol": {"ωB97M-V": 7.7, "PBE0-D3(BJ)": 1.1, "r²SCAN-D4": 7.9, "LC-ωPBE-D3(BJ)": 4.1}}, {"form": "[MoOF₂(H₂O)₃]", "spin": "singlet", "shape": "octahedral", "donors": {"F": 2, "O": 1, "H₂O": 3}, "free_energy_above_it_with_no_outer_waters_kJ_per_mol": {"ωB97M-V": 28.5, "PBE0-D3(BJ)": 50.0, "r²SCAN-D4": 63.8, "LC-ωPBE-D3(BJ)": 49.6}}], "B3LYP-D4_harmonic_wavenumbers_cm⁻¹": "93 102 142 149 153 162 189 201 211 232 247 293 364 395 409 443 462 506 521 590 606 651 689 793 933 1567 1602 3726 3729 3743 3746 3797 3822", "B3LYP-D4_atoms_Å": "Mo 0.000 0.000 0.000; F 0.292 1.718 0.900; F -1.402 -0.547 1.284; O -1.356 0.485 -1.249; O 1.553 -0.434 1.627; O 0.404 -1.838 -0.415; O 1.536 0.672 -1.416; H -1.048 0.856 -2.095; H 2.079 0.331 1.917; H 2.189 -1.143 1.434; H 1.078 -2.011 -1.094; H 2.032 -0.007 -1.905; H 2.199 1.301 -1.081", "its_clusters_with_outer_waters": [{"hydrogen_bonds_given_to_the_outer_waters": 5, "hydrogen_bonds_taken_from_them": 4, "ωB97M-V_charge_on_them_e": 0.22, "B3LYP-D4_bonds_to_the_centre_Å": {"F": [1.993, 1.995], "OH": [1.914, 1.933], "H₂O": [2.169, 2.216]}, "ωB97M-V_chemical_potential_less_that_with_no_outer_waters_kJ_per_mol": -17.0}], "the_first_cluster's_B3LYP-D4_atoms_Å": "Mo 0.000 0.000 0.000; F 1.356 1.443 -0.245; F -0.627 0.877 1.677; O -1.370 0.922 -0.968; O 1.765 -0.830 1.052; O -0.874 -1.628 0.566; O 0.688 -1.005 -1.794; H -1.303 0.871 -1.955; H 2.625 -0.658 0.573; H 1.720 -1.815 1.174; H -0.770 -2.424 0.020; H 0.800 -1.994 -1.702; H 1.541 -0.669 -2.185; O 1.448 2.291 -2.851; H 1.374 2.147 -1.883; H 0.641 1.864 -3.214; O -2.461 0.540 -5.776; H -1.996 0.449 -6.623; H -3.051 -0.230 -5.740; O 2.947 0.038 -2.810; H 2.536 0.927 -2.979; H 3.283 -0.281 -3.661; O -3.916 1.095 -0.024; H -4.507 1.206 -0.783; H -3.002 1.105 -0.407; O 1.668 -3.528 1.204; H 0.846 -3.958 1.568; H 2.420 -3.992 1.602; O -1.455 -4.851 -0.697; H -0.651 -4.463 -1.102; H -2.202 -4.255 -0.949; O 4.037 -0.361 -0.301; H 4.629 -1.129 -0.320; H 3.751 -0.233 -1.236; O 0.983 -3.625 -1.429; H 1.610 -4.071 -2.018; H 1.373 -3.672 -0.520; O -0.698 -4.620 1.910; H -1.049 -4.748 0.990; H -0.662 -5.508 2.297; O -0.757 0.714 -3.628; H -1.355 0.611 -4.406; H -0.357 -0.157 -3.460; O -3.619 -3.233 -1.317; H -3.684 -2.587 -0.566; H -3.434 -2.690 -2.098; O -3.614 -1.544 0.835; H -2.629 -1.552 0.867; H -3.828 -0.626 0.548"}, {"species": "[MoF₂(OH)₂(H₂O)₂]⁻", "spin": "quartet", "spins_tried": ["quartet"], "ωB97M-V_⟨S²⟩": 3.758, "coordination_number": 6, "shape": "octahedral", "opposite_each_other": ["F and H₂O", "F and OH", "H₂O and OH"], "bonds_to_the_centre": [{"donor": "F", "B3LYP-D4_lengths_Å": [2.034, 2.077], "ωB97M-V_bond_orders": [0.47, 0.41]}, {"donor": "OH", "B3LYP-D4_lengths_Å": [2.055, 2.084], "ωB97M-V_bond_orders": [0.58, 0.52]}, {"donor": "H₂O", "B3LYP-D4_lengths_Å": [2.241, 2.27], "ωB97M-V_bond_orders": [0.26, 0.24]}], "ωB97M-V_charges_e": {"Mo": 1.47, "F, on average": -0.73, "H₂O, on average": 0.15, "OH, on average": -0.65}, "ωB97M-V_spin_on_the_centre": 2.78, "most_positive_proton": {"on": "O", "ωB97M-V_charge_e": 0.435, "B3LYP-D4_bond_length_Å": 0.972}, "ωB97M-V_levels_eV": {"highest filled": -6.947, "lowest empty": 0.669}, "ωB97M-V_dipole_D": 16.21, "ωB97M-V_SMD_solvation_energy_kJ_per_mol": -447.5, "B3LYP-D4_zero_point_energy_kJ_per_mol": 200.7, "symmetry_number": 0.5, "searched": {"relaxations by the learned potential": 264, "constitutions ranked by DFT": 13, "forms that DFT began to relax": 14}, "B3LYP-D4_harmonic_wavenumbers_cm⁻¹": "46 66 110 118 133 141 147 157 171 184 188 192 221 309 328 407 418 441 448 460 508 568 589 668 709 1573 1579 3731 3742 3785 3794 3806 3817", "B3LYP-D4_atoms_Å": "Mo 0.000 0.000 0.000; F 0.205 -2.017 0.173; F -2.066 -0.154 0.147; O -0.263 2.207 -0.288; O 0.110 0.355 2.021; O 2.057 0.164 -0.289; O -0.232 -0.309 -2.237; H 0.247 2.609 -1.011; H -0.054 2.734 0.502; H 1.026 0.444 2.322; H 2.391 1.068 -0.195; H -0.981 0.142 -2.660; H 0.549 -0.067 -2.762", "its_clusters_with_outer_waters": [{"hydrogen_bonds_given_to_the_outer_waters": 6, "hydrogen_bonds_taken_from_them": 8, "ωB97M-V_charge_on_them_e": -0.3, "B3LYP-D4_bonds_to_the_centre_Å": {"F": [2.051, 2.109], "OH": [2.088, 2.092], "H₂O": [2.193, 2.214]}, "ωB97M-V_chemical_potential_less_that_with_no_outer_waters_kJ_per_mol": -60.9}], "the_first_cluster's_B3LYP-D4_atoms_Å": "Mo 0.000 0.000 0.000; F 0.458 -1.997 0.089; F -2.057 -0.401 0.239; O -0.558 2.111 -0.198; O 0.292 0.263 2.055; O 2.032 0.386 -0.290; O -0.391 -0.155 -2.174; H -0.114 2.536 -0.986; H -0.241 2.617 0.587; H 1.150 -0.119 2.313; H 2.257 1.333 -0.221; H -1.306 0.163 -2.382; H 0.253 0.328 -2.766; O 0.065 -2.524 -3.656; H 0.824 -2.825 -3.101; H -0.272 -1.764 -3.137; O 2.075 -2.999 -1.802; H 2.622 -2.214 -2.030; H 1.503 -2.676 -1.065; O -3.032 0.417 -2.100; H -3.252 1.360 -2.051; H -2.853 0.147 -1.167; O 2.568 3.219 0.048; H 2.011 3.232 0.860; H 3.442 3.539 0.317; O 3.275 -0.535 -2.343; H 2.837 -0.161 -1.498; H 4.221 -0.345 -2.266; O 0.874 3.212 -2.181; H 1.627 3.294 -1.557; H 1.113 2.481 -2.789; O 3.141 -0.685 1.898; H 3.736 -0.020 2.273; H 2.796 -0.274 1.053; O 0.908 -0.914 -5.727; H 0.137 -0.770 -6.295; H 0.605 -1.565 -5.043; O 1.470 0.940 -3.759; H 1.260 0.421 -4.572; H 2.233 0.460 -3.350; O -3.391 0.918 2.174; H -2.939 0.451 1.436; H -2.771 0.795 2.927; O 0.722 2.871 2.078; H 0.378 3.326 2.860; H 0.587 1.883 2.222; O -1.400 0.376 4.080; H -0.728 0.314 3.335; H -1.116 1.131 4.615"}], "run_times": ["a search by a learned potential (OrbMol-v2, with a cheap continuum), with single points and forces by B3LYP-D4 in C-PCM water in PySCF, 3 runs (13 to 16 atoms): 148 to 315 s each on 8 vCPUs (AMD EPYC, Intel Xeon).", "relaxation of the likeliest forms by B3LYP-D4 in C-PCM water, in PySCF, 4 runs (13 to 16 atoms): 268 to 761 s each on 8 vCPUs (AMD EPYC, Intel Xeon).", "a search by a learned potential (OrbMol-v2, with a cheap continuum), with single points by B3LYP-D4 in C-PCM water in PySCF (3 atoms): 18 s on 8 vCPUs (AMD EPYC).", "relaxation of the likeliest forms by B3LYP-D4 in C-PCM water, in PySCF (3 atoms): 17 s on 4 vCPUs (AMD EPYC).", "vibrations by B3LYP-D4 in C-PCM water, in PySCF, 3 runs (2 to 10 atoms): 5 to 261 s each on 4 vCPUs (AMD EPYC, Intel Xeon).", "def2-TZVPD single points in PySCF, in four functionals in SMD water, and in ωB97M-V also in C-PCM and a vacuum, 12 runs (2 to 13 atoms): 5 to 354 s each on 4 vCPUs (AMD EPYC, Intel Xeon).", "vibrations by B3LYP-D4 in C-PCM water, in PySCF, 3 runs (13 atoms): 161 to 394 s each on 16 vCPUs (Intel Xeon).", "a search of outer waters by a learned potential (OrbMol-v2, with a cheap continuum), 2 runs (49 atoms): 461 to 499 s each on 32 vCPUs (Intel Xeon).", "relaxation with outer waters by B3LYP-D4 in C-PCM water, in PySCF, 4 runs (49 atoms): 685 to 1,391 s each on 16 vCPUs (AMD EPYC, Intel Xeon).", "a search of outer waters by a learned potential (OrbMol-v2, with a cheap continuum), with a closed-shell stand-in for the centre, 2 runs (49 atoms): 841 to 1,470 s each on 32 vCPUs (AMD EPYC, Intel Xeon).", "vibrations with outer waters by B3LYP-D4 in C-PCM water, in PySCF, 6 runs (49 atoms): 1,135 to 1,347 s each on 32 vCPUs (AMD EPYC, Intel Xeon).", "def2-TZVPD single points in PySCF, in three functionals in SMD water, 2 runs (49 atoms): 916 to 1,092 s each on 16 vCPUs (AMD EPYC).", "a search by a learned potential (OrbMol-v2, with a cheap continuum and a closed-shell stand-in for the centre), with single points and forces by B3LYP-D4 in C-PCM water in PySCF (13 atoms): 261 s on 8 vCPUs (AMD EPYC).", "relaxation by B3LYP-D4 in C-PCM water, in PySCF (2 atoms): 17 s on 4 vCPUs (AMD EPYC)."]}